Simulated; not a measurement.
{"formula": "Mn2ZnAs2", "space_group": "C2", "property": "the paramagnet's gap, local moments and mass enhancement, from its d electrons' repulsion", "method": {"name": "DFT+DMFT, starting from the crystal as relaxed in r²SCAN", "program": "w2dynamics 1.1.5; Quantum ESPRESSO 7.5; TRIQS 4.0.2", "settings": {"double_counting": "following", "kelvin": 600, "anion_u": true}, "run_in": "r²SCAN+DMFT at 600 K", "by_quantity": ["band gap: r²SCAN+DMFT at 600 K, paramagnetic"], "in_general": "Dynamical mean-field theory solves open d shells' density–density repulsion by quantum Monte Carlo, without magnetic order, spin–orbit coupling or correlations between atoms. It starts from DFT, with a fixed U lowering anions' p levels. U is from linear response (±0.5 eV), and J 70% of the atom's. Gaps are mostly within 1 eV of measurement (Fe₂O₃'s is nearly doubled), γ within about threefold. Some Mott insulators stay metallic. Its bands are r²SCAN's, or PBEsol's if that loop fails, lets a d count run away or loses a high spin. In our tests its gaps on r²SCAN's and PBEsol's bands differed by up to about 0.8 eV, either way. On r²SCAN's its γ was lower in 9 of 10 metals, typically by 15%, and so further below measurement in 8. On r²SCAN's bands over a third of the high-spin oxides of Mn, Fe and Co didn't settle, and so got no values. On PBEsol's, the fluoride MnF₂'s gap is 2 to 4 eV too narrow. Quantum ESPRESSO gives the bands and U. TRIQS gives the orbitals and lattice sums, and w2dynamics the Monte Carlo, which TRIQS repeats. Our own scripts run the loop, fit the self-energy, and derive gaps, masses and γ.", "caveats": ["A broad band may give none, though it holds many states. The gap is found from a self-energy that is continued from imaginary frequencies, so gaps that differ by under about 0.4 eV may differ only by noise.", "Hund's coupling, the double counting and the use of a U on anions were chosen here to suit measured gaps, masses and heat capacities, perhaps including this crystal's.", "This follows a structure of 1991, with all the Zn in octahedra. The real crystal may have Zn and Mn mixed."]}, "notes": ["DFT+DMFT of the paramagnet at 600 K, by w2dynamics and TRIQS on Quantum ESPRESSO's r²SCAN bands without spin (with a GGA's pseudopotentials). The p levels are lowered by a fixed U, from linear response in other compounds: 2 eV on As. The d shells have U from linear response in PBEsol and J at 70% of the free atom's: 5.8 and 0.76 eV for Mn."], "values": {"paramagnet's_state_by_DMFT_(insulator_semimetal_bad_metal_damped_metal_or_Fermi_liquid)": "insulator", "paramagnet's_gap_by_DMFT_in_eV": 0.9, "magnetic_ions'_share_of_the_states_at_the_poorer_edge_of_the_gap_by_DMFT_taken_as_0_if_there_is_no_gap_or_a_wide_band_sets_it_in_%": 38, "mass_enhancement_by_DMFT": null, "electronic_heat_capacity_coefficient_γ_by_DMFT_per_formula_unit_in_mJ/(mol_K²)": null, "paramagnet's_largest_lasting_local_moment_along_one_axis_by_DMFT_in_μB": 4.5, "largest_instantaneous_local_moment_along_one_axis_by_DMFT_in_μB": 4.6}, "structure": {"cell": {"a": 6.626, "b": 4.449, "c": 6.719, "beta": 100.05}, "sites": [["Mn", "4c", 0.1672, 0, 0.3729], ["Zn", "2a", 0, 0.2421, 0], ["As", "4c", 0.2207, 0.013, 0.7603]], "relaxed_in": "r²SCAN", "starting_structure": "a calculated one from the Materials Project"}, "notes_on_the_results": {"notes": ["The paramagnet is an insulator, with a gap of 0.9 eV, where the bands have none. In their nearest 0.5 eV, the main bodies of states are 38% Mn d on the filled side and 62% Mn d on the empty one. They begin 0.3 eV further apart than the gap's edges, so the few states that set it may be of another kind.", "Mn's d shell holds 5.23 electrons with its share of the bonds (5.94 in the bands), and that number fluctuates by ±0.56. Electrons in each orbital, lowest level first: 1.05; 1.04; 1.02; 1.05; 1.06.", "Mn's moment is 4.60 μB at any instant, as a root mean square along one axis, and 4.54 μB of that lasts rather than being screened. Its d states peak at about −2.6 and +2.0 eV from the middle of the gap. Peaks that lie over 1 eV away are rough, and may merge. A broad band may give none, though it holds many states. The gap is found from a self-energy that is continued from imaginary frequencies, so gaps that differ by under about 0.4 eV may differ only by noise."], "on_the_method": {"caveats": ["In their nearest 0.5 eV, the main bodies of states are 38% Mn d on the filled side and 62% Mn d on the empty one. They begin 0.3 eV further apart than the gap's edges, so the few states that set it may be of another kind."]}}, "run_times": {"this_calculation": ["Quantum ESPRESSO, DFPT@PBEsol linear-response Hubbard U with its ground state (5 atoms, 1 perturbed atom, coarse k- and q-meshes): 2.5 min on 16 vCPUs (Intel Xeon)."]}}